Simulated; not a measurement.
{"formula": "Fe2As", "space_group": "F-43m", "property": "magnetic ground state among collinear orders", "method": {"name": "r²SCAN", "program": "dft", "known_error": "On metals of V to Ni other than oxides and halides in our tests, it told rightly whether a magnet has a net moment or is an antiferromagnet in 82 of 96, made strong magnets' net moments 14% too large on average, and gave moments to 13 of 22 that have no magnetic order. Its competing phases and elements may have used any of our builds. Put on one zero, their energies agreed within 0.13 meV per atom in nine of ten, but about one magnetic run in fifty ended in another state."}, "notes": ["The moments are spins alone, and a site's is that within a sphere whose radius is about 0.4 of its atom's shortest bond.", "A label such as Fe1 counts that element's sites, in the structure's order.", "r²SCAN puts the magnetic metals Cr, Fe and Co too low in energy beside many of their compounds, so one that has been made can seem unstable, most of all where that element is among its competing phases.", "Plain r²SCAN's moments in the antiferromagnetic metals that we tested were about right where the measured ones are large, but 1 to 2 μB too high where those are about 2 μB or less. Plain r²SCAN also gives moments, small or large, to many metals that have no magnetic order."], "caution": "Some of these results are doubtful; see the notes after them.", "values": {"magnetic_order": "antiferromagnetic", "kind_of_order_is_decided_in_this_method": true, "net_moment_μB_per_formula_unit": 0.0, "site_moments_μB": {"Fe1": [2.81, -2.81], "Fe2": [2.07, -2.07]}, "list_of_orders": [{"order": "the ground state's order (spins opposed in 1/4 of the Fe1–Fe2 pairs at 2.41 Å)", "energy_meV_per_magnetic_atom": -48}, {"order": "parallel spins (0.2 to 2.9 μB on Fe)", "energy_meV_per_magnetic_atom": -3.9}, {"order": "parallel spins", "energy_meV_per_magnetic_atom": 0}, {"order": "spins opposed in half of the Fe1–Fe2 pairs at 2.41 Å", "energy_meV_per_magnetic_atom": 45}]}, "structure": {"cell": {"a": 5.554}, "sites": [["Fe", "4a", 0, 0, 0], ["Fe", "4c", 0.25, 0.25, 0.25], ["As", "4b", 0.5, 0.5, 0.5]], "relaxed_in": "r²SCAN", "starting_structure": "a calculated one from the Open Quantum Materials Database"}, "ground_state": {"method": "r²SCAN", "program": "dft", "energy_above_hull_meV_per_atom": 125}, "notes_on_the_results": {"notes": ["By their coarse meshes of k-points, the list's energies can be several meV off.", "Another structure of this formula, a measured one (COD 1011298) in space group P4/nmm, lies 83 meV per atom below the crystal.", "Spins are opposed in 1/4 of the Fe1–Fe2 pairs at 2.41 Å.", "This is the lowest state found from 22 collinear starts. The list's distances and energies, per Fe, are from rougher runs with fewer k-points, on one structure close to the final one. With the two compared states relaxed and with the full k-points, this state lies 24 meV per Fe below parallel spins.", "In its magnetic order, a distortion strains the crystal by up to 1.4% and shifts atoms by up to 0.06 Å, which is averaged out in the structure that is given."]}}